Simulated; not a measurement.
{"material": "A monolayer of CuGaP₂Se₆, of CuInP₂S₆'s type", "series": ["A monolayer of CuGaP₂Se₆: the biaxial strain changes", "Monolayers of CuInP₂S₆'s type, with X, Ga and Se: the element X changes", "Monolayers of CuInP₂S₆'s type, with Cu, X and Se: the element X changes", "Monolayers of CuInP₂S₆'s type, with Cu, Ga and X: the element X changes"], "method": "Plane-wave PAW DFT in VASP, with static nuclei and a dipole correction, for a free-standing layer. It's relaxed in r²SCAN+rVV10 at 600 eV and 6×6 k-points, and everything is relaxed again in each of r²SCAN, PBEsol and LDA. The polar form's lattice is relaxed. HSE06 gives single points on the r²SCAN+rVV10 structures, at 600 eV and 6×6 k-points. Levels are generalised Kohn–Sham ones, on the mesh and the lines of symmetry, or for HSE06 on its mesh and at the main method's edges and valleys. Spin–orbit coupling is left out unless it's named, and starts with spin were tried in r²SCAN+rVV10. The layer's type of structure is assumed, and it may never have been made in that form. The polar form is tested by shaking it and relaxing it again without symmetry, in one cell. A reversal is the same in every cell, on the polar form's lattice. Its path is a climbing-image elastic band without symmetry, by way of the lowest of several forms that lie midway between the polarities. Any other of those that lies under that band's top gets a band too, and the lowest top, to within 1%, is the barrier. It's tested for a lower way beside it, by its curvatures or, if it's a midway form, by a shake. HSE06's barrier is only the highest of its energies at the summits and wells of r²SCAN+rVV10's path, and not its own saddle's. Real layers switch by nuclei and moving walls, so the barrier gives no coercive field or Curie temperature. The FFT grids are set by hand, so that compared runs share them, and VASP warns wherever one is under its accurate size.", "definitions": "The cell is hexagonal, with 10 atoms. The polar shift is the height of the mobile ion (Cu or Ag) over the middle of the chalcogens' two planes. The potential's step is the electrostatic potential in the vacuum above less that below, and so is positive where the dipole points up. An electron's vacuum level is that much higher below than above. The polarisation is the dipole per area, which is ε₀ times the step. The barrier is the top of the path over the polar form, with that form's lattice held.", "known_errors": ["Against measurements, r²SCAN+rVV10's mean absolute error, as a share of their mean, is 0.4% for lattice constants (16 values; 8% in changes between like cases, with 15 of 16 the right way; mark met); 21% for polar displacements in the types of NbOI₂ and CuInP₂S₆ (8 values, mostly too low; 33% in changes between like cases, with 5 of 5 the right way; mark missed); 5% for the metals' pairing in NbOI₂'s type (3 values, mostly too high; 16% in changes between like cases, with 3 of 3 the right way; mark met); and it's right on whether one cell is polar, antipolar or centred for 17 of 17 compounds (mark met). The marks are our own, and were set beforehand. Nearly all those measurements are of bulk crystals, and some at room temperature. They don't include the lattices of SnS, SnSe, GeS or GeSe, on which the methods differ far more.", "Polarisations and barriers weren't checked against measurements. In an early sample of these monolayers, r²SCAN+rVV10's barriers differ from the RPA's by 4.6% (4 cases, mostly above, and 8% at worst). A barrier depends steeply on the lattice. Repeats with other shakes and four times the search found no lower form, and moved the relaxed barriers by up to 0.2 meV a cell in SnS, GeSe and In₂Se₃, and 2.5 meV (0.9%) in CuInP₂S₆.", "In an early sample, Quantum ESPRESSO differs from VASP by 0.1% (2 cases, mostly below, and 0.8% at worst) in the polarisation, and 3.0% (2 cases, and 47% at worst) in the barrier. Each such percentage is the sum of the differences' sizes over the sum of the values'. A later case can differ by more than the sample's worst.", "Band edges and gaps weren't checked against measurements. These methods' gaps, HSE06's included, are usually under a free layer's quasiparticle gap."], "verdict": {"r²SCAN+rVV10": "The polar form is a local minimum.", "r²SCAN": "The polar form is a local minimum.", "PBEsol": "The polar form is a local minimum.", "LDA": "The polar form is a local minimum.", "methods_agree_on_whether_it_has_a_stable_polar_form": "yes", "lower_forms": "Another form, listed below or met on the path of reversal, lies under it by at least 44 meV a cell in r²SCAN+rVV10, 48 meV a cell in r²SCAN, 44 meV a cell in PBEsol and 38 meV a cell in LDA."}, "form_relaxed_from_a_polar_start": {"r²SCAN+rVV10": {"lattice_A": [6.317], "thickness_A": 3.4, "polar_shift_A": 1.25}, "r²SCAN": {"lattice_A": [6.348], "thickness_A": 3.42, "polar_shift_A": 1.316}, "PBEsol": {"lattice_A": [6.276], "thickness_A": 3.39, "polar_shift_A": 1.236}, "LDA": {"lattice_A": [6.213], "thickness_A": 3.36, "polar_shift_A": 1.222}, "r²SCAN+rVV10_bonds_A": ["Ga: 3 Se at 2.54, 3 Se at 2.73", "Cu: 3 Se at 2.33"], "polarisation_pC_per_m": {"r²SCAN+rVV10": 3.2, "r²SCAN": 3.23, "PBEsol": 2.94, "LDA": 2.93, "HSE06": 3.17}, "potential's_step_V": {"r²SCAN+rVV10": 0.361, "r²SCAN": 0.365, "PBEsol": 0.332, "LDA": 0.33, "HSE06": 0.358}, "gap_eV": {"r²SCAN+rVV10": 1.235, "r²SCAN": 1.216, "PBEsol": 0.928, "PBEsol with spin–orbit coupling": 0.868, "LDA": 0.907, "HSE06": 1.88}, "valence_and_conduction_edges_against_the_vacuum_above_eV": {"r²SCAN+rVV10": [-5.577, -4.342], "r²SCAN": [-5.607, -4.39], "PBEsol": [-5.344, -4.416], "PBEsol with spin–orbit coupling": [-5.278, -4.41], "LDA": [-5.488, -4.581], "HSE06": [-6.008, -4.128]}, "their_places": {"r²SCAN+rVV10": ["Γ", "Γ"], "PBEsol with spin–orbit coupling": ["Γ", "Γ"], "HSE06": ["Γ", "Γ"]}}, "other_forms'_energies_on_that_lattice_meV_per_cell": {"with no polar shift": {"r²SCAN+rVV10": 89.49, "r²SCAN": 148.57, "PBEsol": 28.77, "LDA": 5.26, "HSE06": 85.27}, "with the mobile ion in the middle plane, moved towards the other metal": {"r²SCAN+rVV10": "relaxes to no shift", "r²SCAN": 144.22, "PBEsol": "relaxes to no shift", "LDA": "relaxes to no shift"}, "with the mobile ion in the middle plane, moved towards the phosphorus": {"r²SCAN+rVV10": "relaxes to no shift", "r²SCAN": 143.44, "PBEsol": "relaxes to no shift", "LDA": "relaxes to no shift"}, "antipolar, with alternate rows of cells reversed": {"r²SCAN+rVV10": -44.5, "r²SCAN": -47.7, "PBEsol": -43.9, "LDA": -38.1}}, "other_forms'_energies_on_their_own_lattices_meV_per_cell": {"with no polar shift": {"r²SCAN+rVV10": 65.67, "r²SCAN": 123.19, "PBEsol": 7.08, "LDA": -14.33}}, "reversal_with_the_lattice_held": {"barrier_meV_per_cell": {"r²SCAN+rVV10": 89.49, "r²SCAN": 143.71, "PBEsol": 31.26, "LDA": 22.13, "HSE06": 85.27}, "methods_agree_that_the_top_is_above_the_polar_form": "yes", "route": {"r²SCAN+rVV10": "By the form with no polar shift, which is its top to within 0.5 meV.", "r²SCAN": "By the form with the mobile ion in the middle plane, moved towards the phosphorus, which is its top to within 0.5 meV.", "PBEsol": "By the form with no polar shift, with a top on each side of that.", "LDA": "By the form with no polar shift, with a top on each side of that."}, "r²SCAN+rVV10_path": {"note": "The second half is the first one's image.", "distance_over_all_atoms_A": [0.0, 0.26, 0.52, 0.77, 1.02, 1.29], "energy_meV_per_cell": [0.0, 16.7, 45.1, 69.8, 85.3, 89.5], "polar_shift_A": [1.25, 1.0, 0.75, 0.5, 0.27, 0.0], "potential's_step_V": [0.36, 0.33, 0.28, 0.2, 0.1, 0.0], "bonds_at_the_top_A": ["Cu: 6 Se at 2.68", "Ga: 6 Se at 2.63"], "largest_force_left_at_the_top_eV_per_A": 0.004}}, "other_forms_in_larger_cells": {"search": "The learned potential PET-MAD relaxed 96 shaken starts in cells of 1×1, 2×1 and 1×2, on the polar form's lattice. r²SCAN+rVV10 then roughly relaxed its lowest other forms, which can lead back to one that is listed above.", "r²SCAN+rVV10": [{"cell": "1×2", "energy_over_the_polar_form_meV_per_cell": 44.0, "space_group_within_0.1_A": "P2_1", "size_of_its_step_V": 0.0, "thickness_A": 3.9}, {"cell": "2×1", "energy_over_the_polar_form_meV_per_cell": -44.0, "space_group_within_0.1_A": "P2_1", "size_of_its_step_V": 0.0, "thickness_A": 3.72}]}, "r²SCAN+rVV10_structure_relaxed_from_a_polar_start": {"cell_A": [[5.4708, -3.1586, 0.0], [5.4708, 3.1586, 0.0], [0.0, 0.0, 18.0]], "fractional_positions": {"Cu": "0.3333 0.3333 0.5697", "Ga": "0.6667 0.6667 0.4869", "P": "0.0000 0.0000 0.5605; 0.0000 0.0000 0.4370", "Se": "0.9613 0.3546 0.5948; 0.6685 0.3373 0.4057; 0.6841 0.9613 0.5948; 0.9942 0.6685 0.4057; 0.3546 0.6841 0.5948; 0.3373 0.9942 0.4057"}}, "run_times": ["r²SCAN+rVV10 relaxation in VASP, 11 runs (10 atoms): 527 to 1,912 s each on 16 vCPUs (AMD EPYC).", "r²SCAN+rVV10 single point and bands in VASP (10 atoms): 386 s on 32 vCPUs (AMD EPYC).", "r²SCAN+rVV10 relaxation in VASP, 8 runs (10 to 20 atoms): 688 to 2,409 s each on 32 vCPUs (AMD EPYC).", "r²SCAN+rVV10 elastic band in VASP, 2 runs (10 atoms): 807 to 1,814 s each on 32 vCPUs (AMD EPYC).", "r²SCAN relaxation in VASP, 7 runs (10 atoms): 814 to 2,003 s each on 16 vCPUs (AMD EPYC).", "r²SCAN single point and bands in VASP (10 atoms): 244 s on 32 vCPUs (AMD EPYC).", "r²SCAN relaxation in VASP, 5 runs (10 to 20 atoms): 364 to 1,831 s each on 32 vCPUs (AMD EPYC, Intel Xeon).", "r²SCAN elastic band in VASP, 2 runs (10 atoms): 539 to 1,824 s each on 32 vCPUs (AMD EPYC).", "PBEsol relaxation in VASP, 3 runs (10 atoms): 358 to 861 s each on 8 vCPUs (AMD EPYC, Intel Xeon).", "PBEsol single point and bands in VASP (10 atoms): 254 s on 16 vCPUs (AMD EPYC).", "PBEsol single point and bands with spin–orbit coupling in VASP (10 atoms): 836 s on 32 vCPUs (Intel Xeon).", "PBEsol relaxation in VASP, 6 runs (10 atoms): 713 to 1,392 s each on 16 vCPUs (AMD EPYC, Intel Xeon).", "PBEsol elastic band in VASP, 3 runs (10 atoms): 1,076 to 2,297 s each on 32 vCPUs (AMD EPYC, Intel Xeon).", "PBEsol relaxation in VASP, 2 runs (20 atoms): 178 to 1,085 s each on 32 vCPUs (AMD EPYC).", "LDA relaxation in VASP, 3 runs (10 atoms): 300 to 704 s each on 8 vCPUs (AMD EPYC, Intel Xeon).", "LDA single point and bands in VASP (10 atoms): 153 s on 16 vCPUs (AMD EPYC).", "LDA relaxation in VASP, 6 runs (10 atoms): 590 to 1,097 s each on 16 vCPUs (AMD EPYC, Intel Xeon).", "LDA elastic band in VASP, 2 runs (10 atoms): 1,344 to 1,865 s each on 32 vCPUs (AMD EPYC, Intel Xeon).", "LDA relaxation in VASP, 2 runs (20 atoms): 113 to 1,232 s each on 32 vCPUs (Intel Xeon).", "HSE06 single point in VASP, 2 runs (10 atoms): 1,420 to 2,510 s each on 32 vCPUs (Intel Xeon).", "r²SCAN+rVV10 single points with spin in VASP, 2 runs (10 atoms): 681 to 903 s each on 16 vCPUs (AMD EPYC).", "a search for other forms with the learned potential PET-MAD (20 atoms): 144 s on 16 vCPUs (AMD EPYC).", "r²SCAN+rVV10 single points in VASP, 2 runs (20 atoms): 350 to 597 s each on 32 vCPUs (AMD EPYC)."]}